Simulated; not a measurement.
{"step": "SiCl4* → SiCl3* + Cl*", "covered_by": "I*, 8 in the cell, or 5.9 a nm²", "face": "C54-TiSi₂(111)", "about": "Part of a network of reactions for the thermal atomic layer deposition of TiSi2 on itself. The slab was cut from the crystal at rev-vdW-DF2's lattice (a = 4.805, b = 8.267, c = 8.541 Å), and is 6.9 Å thick, with its lowest 42% of atoms held and Si outermost. In rev-vdW-DF2 it had the lowest surface energy of 26 endings of 9 low-index faces that aren't polar, each in its smallest cell, at chemical potentials midway between those of the film's equilibria with its two neighbouring solids. In rev-vdW-DF2's tests of this slab with Cl, CO and an adatom, a finer k-mesh than the energies' moved an energy of adsorption by up to 0.01 eV (1.1%), a wider cell (where the site was the same) by 0.006 eV (0.5%), and more held layers by 0.04 eV (3.5%), where the percentages are of those energies' mean size. The film is taken to be this form of the crystal, though it may grow in another, or be amorphous.", "method": "Plane-wave PAW DFT in our DFT code. rev-vdW-DF2 made the structures and vibrations, from starts that learned potentials proposed, and r²SCAN+rVV10, optB88-vdW and RPBE are single points on those structures. optB88-vdW is close kin to rev-vdW-DF2, so their agreement shows little. RPBE has no dispersion, so it binds large fragments too weakly, to the slab and to each other. A star marks what is adsorbed. Energies are electronic, with no zero-point energy unless they say so. PET-MAD ran with D3 dispersion. The slab is Ti24Si48, with its lowest 30 atoms held, in a cell of 1.36 nm² by 27.5 Å, with a dipole correction. Its k-mesh is 2×2 shifted for structures and 3×3 for energies, which are extrapolated from a Gaussian smearing of 0.2 eV. Each energy had a search for lower electronic states. rev-vdW-DF2's also tested for a magnet, and the other methods have spin only where it found one. In a bond or a structure the slab's atoms are marked (s) and the layer's (l), and z is from the slab's highest atom under the layer alone. Atoms count as bonded within 1.22 times the sum of their covalent radii plus 0.1 Å, and hollows of different stacking aren't told apart. Wavenumbers are with the slab held still, so by the reduced mass the stretch of a bond to one of its atoms is too low, by up to about half where that atom is much the lighter. The layer is held still too, so the stretch of a heavy atom's bond to one of its light atoms can be several times too low. The layer's copies are spectators, and whatever the equation names is added to them. Every structure has that same count, which stay whole on the slab but are arranged anew, and its energy is taken against the layer alone, as its own search arranged it, which needn't be the lowest way. What is added can squeeze the spectators into the rest of a small cell, which can cost more than on a wide face at this coverage. Only a metal atom that is added, bare or in a complex, may bond to spectators, and not if one of its ligands is their like. Any other bond to one counts as another species, and so as another step. Whether such a layer would form, or last at a process's temperature, isn't tested here. Each reactant and product is at its lowest found, in a cell of its own with the whole layer. But SiCl4* was sought by landing the free molecule, so a lower form may lie behind a barrier. A path may pass through such a form, and the values still count from the given one.", "the_layer_alone_in_rev-vdW-DF2": {"copies_by_their_bonds": {"I to 1 Si and 1 Ti": 6, "I to 1 Si": 2}}, "search": "The learned potential PET-MAD began 36 scans and 80 guesses with the bonds half made, tried tops in 144 further arrangements of the spectators, and refined the lowest. DFT tried 2 of its lowest paths, and a lower one may exist. Moves between sites, of the spectators too, are taken to be faster than the step.", "known_errors": ["Against 15 barriers of small molecules on Ru, Rh, Ir and NiAl, derived from measurements (three are those of functionals that match molecular beams, one of them RPBE), the mean absolute error was 0.41 eV (46% of the mean size) in rev-vdW-DF2, 0.50 (55%) in r²SCAN+rVV10, 0.35 (39%) in optB88-vdW and 0.16 (18%) in RPBE. On average rev-vdW-DF2 put the 7 from the gas 0.56 eV (77%) too low, the 5 splittings on the surface 0.29 eV (31%) too low and the 3 recombinations 0.28 eV (22%) too high. In rev-vdW-DF2, 29 differences between them of over 0.2 eV (0.87 on average) were 58% off, and 86% had the right sign. So rev-vdW-DF2 missed our pass mark (0.2 eV and 25%, with differences under 50% off and 85% right in sign). RPBE met it. Trends between faces are barely tested. No measured case had a halogen, a precursor or a large ligand, or was on Mo or a silicide.", "That check is of clean faces. Among spectators only two values were checked, water's binding among O on Ru and CO's barrier to burning among O on Rh (with 0.44 of a layer, against the measured 0.5), and the mean absolute error was 0.18 eV (20% of the mean size) in rev-vdW-DF2, 0.33 (37%) in r²SCAN+rVV10, 0.18 (21%) in optB88-vdW and 0.27 (30%) in RPBE. These are too few for a pass.", "A lower arrangement may exist. A fragment that is no step's reactant has seldom had such a start.", "Of 161 random states and tops on covered faces, a search twice as long from another seed found one lower by over 0.1 eV for 29 (18%), by 1.12 eV at most, and only a higher one for 25. It found one for 1 of the 2 that had none.", "In 14 random cases with no spin in the narrower cells, VASP's r²SCAN+rVV10 gave the saddles' heights over their two ends within 0.008 eV of this program's on average (1.0% of their mean size), and 0.04 eV at worst."], "outcome": "The top is a saddle that was converged on DFT's forces, with a negative curvature along its mode. DFT relaxations from its two sides gave the structures before and after it. Those could stop at 0.05 eV/Å, so either may be a shelf and no true minimum. It's the highest point of a path of several stages, not all of which DFT followed. The reactants are still whole on both sides of this saddle, so it only changes how they're bound. ", "top_above_the_reactants_eV": {"covered": {"r²SCAN+rVV10": 2.13, "optB88-vdW": 1.87, "RPBE": 2.61}, "clean": {"rev-vdW-DF2": 0.61, "r²SCAN+rVV10": 0.75, "optB88-vdW": 0.66, "RPBE": 0.91}}, "top_above_the_free_molecule_eV": {"covered": {"r²SCAN+rVV10": 1.77, "optB88-vdW": 1.32, "RPBE": 3.06, "signs": "agree"}, "clean": {"rev-vdW-DF2": 0.22, "r²SCAN+rVV10": 0.36, "optB88-vdW": 0.17, "RPBE": 1.13}}, "rise_of_the_top_from_the_clean_face_eV": {"r²SCAN+rVV10": 1.41, "optB88-vdW": 1.15, "RPBE": 1.93, "signs": "agree"}, "rates": {"about": "By transition-state theory, at kT/h over the highest in free energy of the top and the two sides, with no tunnelling, diffusion or count of equivalent paths. Where two fragments meet, a constant is per site, and is to be multiplied by both coverages. The adsorbate's atoms vibrate harmonically on a rigid slab, with imaginary modes and those under 50 cm⁻¹ raised to that, which understates the entropy of what is loosely bound. They leave out the layer's own vibrations and the entropy of its arrangements. The products apart have no energy here, so no rise to them is counted.", "°C": [200, 300, 400], "forward": {"rev-vdW-DF2_zero_point_change_to_the_top_eV": -0.03, "rev-vdW-DF2_prefactor_over_the_top_at_300_°C_per_s": "1.1e+12", "log10_rate_constant_per_s": {"rev-vdW-DF2": [-7.2, -3.8, -1.4], "r²SCAN+rVV10": [-10.3, -6.4, -3.6], "optB88-vdW": [-7.5, -4.1, -1.6], "RPBE": [-15.4, -10.6, -7.2], "range": [8.2, 6.8, 5.8], "range_without_RPBE": [3.1, 2.6, 2.2]}}, "from_the_gas": {"about": "Of an ideal gas that is trapped at every collision, and then either leaves or takes this step, on 15 sites a nm². It assumes a free way to where the path begins, which may be a ready hole in the layer, so the real chance may be orders of magnitude lower.", "collisions_per_site_and_s_at_10_Pa": [6200.0, 5600.0, 5200.0], "log10_chance_per_collision_if_the_way_in_is_free": {"rev-vdW-DF2": [-19.3, -16.4, -14.4], "r²SCAN+rVV10": [-22.8, -19.3, -16.8], "optB88-vdW": [-17.9, -15.3, -13.4], "RPBE": [-36.5, -30.6, -26.5], "range": [18.6, 15.3, 13.1], "range_without_RPBE": [4.9, 4.0, 3.4]}}}, "in_rev-vdW-DF2": {"apart": {"SiCl4*": "it lies clear of the slab", "Cl*": "Cl to 1 Si"}, "along_the_path": {"before": {"eV_against_the_top_on_the_structures_mesh": -1.43, "parting_Si2–Cl4_Å": 2.04, "bonded": "it lies clear of the slab"}, "top": {"eV_against_the_top_on_the_structures_mesh": 0.0, "parting_Si2–Cl4_Å": 2.43, "bonded": "Cl to 1 Ti"}, "after": {"eV_against_the_top_on_the_structures_mesh": -0.23, "parting_Si2–Cl4_Å": 2.82, "bonded": "Si to 1 Si; Cl to 1 Ti"}}, "at_the_top": {"bonds_to_the_slab_Å": {"Cl4–Ti(s)": [2.52]}, "own_bonds_Å": {"Cl1–Si2": 2.12, "Si2–Cl3": 2.08, "Si2–Cl4": 2.43, "Si2–Cl5": 2.08}, "bader_charge_e": -0.59, "bader_charges_e": {"Cl1": -0.7, "Si2": 2.15, "Cl3": -0.72, "Cl4": -0.61, "Cl5": -0.71}, "work_function_eV": {"the_layer_alone": 4.99, "with_it": 5.44}, "wavenumbers_cm-1": "81i 48 54 62 81 84 128 141 171 176 223 236 403 461 511", "to_the_nearest_spectators_Å": ["Cl1–I(l) 3.26", "Cl3–I(l) 3.61", "Cl4–I(l) 3.62"]}}, "notes": ["In RPBE the reactant lies above the free molecule at this structure, so barriers and rates from that state mean little there."], "notes_on_the_results": {"doubts": ["Cl*, with the layer, moves an atom of the slab by about 1.15 Å, so it doesn't simply lie on the face as that was cut."]}, "run_times": ["a search for a fragment's layers with the learned potential PET-MAD (90 atoms): 1,979 s on 16 vCPUs (AMD EPYC).", "anneals by molecular dynamics, and relaxations with a learned potential, and not DFT (80 atoms): 102 s on one shared H100.", "relaxations with a learned potential, and not DFT (80 atoms): 1 s on one shared H100.", "rev-vdW-DF2 relaxation of a slab in our DFT code, 5 runs (80 atoms): 59 to 235 s each on 16 vCPUs (AMD EPYC, Intel Xeon).", "rev-vdW-DF2 single point on a slab in our DFT code, with a search for lower electronic states, 4 runs (80 to 85 atoms): 53 to 300 s each on 16 vCPUs (AMD EPYC, Intel Xeon).", "a search for a fragment's poses with the learned potential PET-MAD (77 atoms): 697 s on 16 vCPUs (AMD EPYC).", "a search for a step's saddles with the learned potential PET-MAD, 2 runs (77 to 85 atoms): 1,128 to 7,631 s each on 16 vCPUs (AMD EPYC, Intel Xeon).", "a search for a fragment's poses among spectators with the learned potential PET-MAD (85 atoms): 451 s on 16 vCPUs (AMD EPYC).", "rev-vdW-DF2 search for a saddle and its ends in our DFT code, with the learned potential PET-MAD choosing the steps (85 atoms): 7,064 s on 16 vCPUs (Intel Xeon).", "r²SCAN+rVV10 single point on a slab in our DFT code, with a search for lower electronic states, 2 runs (80 to 85 atoms): 117 to 128 s each on 16 vCPUs (AMD EPYC).", "optB88-vdW single point on a slab in our DFT code, with a search for lower electronic states, 2 runs (80 to 85 atoms): 125 to 161 s each on 16 vCPUs (Intel Xeon).", "RPBE single point on a slab in our DFT code, with a search for lower electronic states, 2 runs (80 to 85 atoms): 54 to 87 s each on 16 vCPUs (AMD EPYC, Intel Xeon).", "rev-vdW-DF2 force constants of an adsorbate by finite differences in our DFT code (85 atoms): 438 s on 16 vCPUs (AMD EPYC)."]}